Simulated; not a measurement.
{"formula": "Cd3BeTe4", "space_group": "I-42m", "property": "surface energy and band edges", "of": {"face": "(1 1 0)", "terminations": ["CdBeTe2, with Te at 2.00 Å beneath it as cut", "Te, with 2 Cd at 0.23 Å beneath it as cut"]}, "method": {"name": "r²SCAN+rVV10 on a slab, with HSE06 for the band edges that are marked so", "program": "dft", "known_error": "In our tests on ten faces, ionisation energies were on average 0.4 eV off in HSE06 and 0.8 in r²SCAN, and up to 1.1 and 1.7 too low (MgO), and seven faces' affinities 0.3 and 0.4 eV off on average, and up to 0.9 and 1.2; the surface energy is untested."}, "notes": ["The cut breaks 5.4 Cd–Te (2.81 to 2.84 Å) and 1.8 Be–Te (2.46 Å) bonds per nm², for the two new faces together.", "The slab's two sides differ, so its energy and stress are their means, and any pair of numbers is in the order of the terminations.", "The slab is bare and stoichiometric. A learned potential (PET-OMat) chose its cut and starting positions, from which r²SCAN+rVV10 relaxed it, with its middle held. A reconstruction may have been missed.", "The remaining notes are on the crystal's structure and ground state.", "The gap in r²SCAN+rVV10 is typically 20 to 30% too narrow, by our tests.", "With spin–orbit coupling a gap in r²SCAN+rVV10 is usually too narrow, so it needn't be nearer the real one than the gap without."], "values": {"mean_surface_energy_J_per_m2": 0.41, "ionisation_energy_eV": [5.55, 5.46], "electron_affinity_eV": [3.87, 3.78], "ionisation_energy_hse06_eV": [5.77, 5.67], "electron_affinity_hse06_eV": [3.7, 3.6], "mean_tensile_surface_stress_averaged_over_directions_N_per_m": 0.3, "outer_atoms_move_out_from_slab_middle_A": [{"Cd": -0.52, "Te": 0.24, "Be": -0.54}, {"Te": 0.17}]}, "structure": {"cell": {"a": 6.305, "c": 12.496}, "sites": [["Cd", "2a", 0, 0, 0], ["Cd", "4d", 0, 0.5, 0.25], ["Be", "2b", 0, 0, 0.5], ["Te", "8i", 0.2248, 0.2248, 0.3857]], "relaxed_in": "r²SCAN+rVV10", "starting_structure": "a calculated one from the Alexandria database", "slab": {"atoms": 40, "thickness_A": 22.3, "surface_cell": {"a": 7.68, "b": 7.68, "gamma": 109.0}}}, "ground_state": {"method": "r²SCAN+rVV10", "program": "dft", "energy_above_hull_meV_per_atom": 15, "magnetic_order": "none"}, "notes_on_the_results": {"notes": ["The values leave out spin–orbit coupling, which takes the crystal's gap from 1.68 to 1.41 eV, and can move both band edges."]}, "run_times": {"this_property": ["The learned potential PET-OMat, first guess at the structure, which DFT may not use (8 atoms): 14 s on 4 vCPUs (AMD EPYC).", "The learned potential PET-OMat, screening and relaxations of candidate slabs, 3 runs (at most 128 atoms): from 45 s (1 face) to 4.7 min (13 faces) on 16 vCPUs, summing to 6.3 min.", "r²SCAN+rVV10 relaxation in a fixed cell, 6 runs (cell with vacuum): from 15 s (16 atoms, 9 k-points, 6 steps) to 66 s (64 atoms, 3 k-points, 5 steps) on 16 vCPUs (AMD EPYC), summing to 3.5 min.", "r²SCAN+rVV10 single point, 6 runs (cell with vacuum): from 19 s (24 atoms, 9 k-points) to 86 s (64 atoms, 8 k-points) on 16 vCPUs (AMD EPYC), summing to 3.6 min.", "r²SCAN+rVV10 single point, 7 runs: from 9 s (8 atoms, 54 k-points) to 39 s (40 atoms, 2 k-points, cell with vacuum) on 4 vCPUs (AMD EPYC), summing to 2.3 min.", "r²SCAN+rVV10 single point with band energies, 3 runs (cell with vacuum): from 33 s (24 atoms, 16 k-points, bands at 16 k-points) to 3.1 min (64 atoms, 8 k-points, bands at 14 k-points) on 16 vCPUs (AMD EPYC), summing to 5.1 min.", "r²SCAN+rVV10 single point with band energies, 2 runs (8 atoms, bands at 1 k-point): 6 s (32 k-points) and 8 s (75 k-points) on 4 vCPUs (AMD EPYC).", "HSE06 single point with band energies (8 atoms, 75 k-points, bands at 2 k-points): 30 s on 16 vCPUs (AMD EPYC).", "HSE06 single point (40 atoms, 2 k-points, cell with vacuum): 11 min on 32 vCPUs (AMD EPYC).", "HSE06 single point, 2 runs (4 k-points, cell with vacuum): 4.0 min (16 atoms) and 7.4 min (24 atoms) on 16 vCPUs (AMD EPYC).", "Together these used 14 vCPU-hours.", "These runs were for 3 cuts of its faces together."]}}